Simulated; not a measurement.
{"film": "amorphous In–Ga–Zn oxide (In:Ga:Zn = 3:1:2)", "defect": "one added H", "series": "Added H atoms in amorphous In–Ga–Zn oxide (In:Ga:Zn = 3:1:2), from site to site", "method": "Plane-wave PAW DFT in our DFT code, at the one k-point (¼, ¼, ¼) and at the film's own fixed lattice. r²SCAN found the structures, with the middle of a smooth cutoff at 330 eV in the searches and then at 540 eV. HSE06, DD-PBE0 and HISS are single points at those structures, at 510 eV. DD-PBE0 has 1/ε∞ = 0.26 of exact exchange, by the film's calculated ε∞, and HISS is a double range-separated hybrid. An even number of electrons was relaxed without spin, and then tested for a lower magnetic state in r²SCAN, but in the hybrids only at saddles with a narrow gap. \"HSE06, relaxed\" is no single point, but has each structure converged again in HSE06. At each charge DFT relaxed starting structures about the site, and for a full shell that stayed there a learned potential proposed more. The lowest form at the site was taken, which needn't be the lowest in the cell. Where hops were searched, it then settled, step by step, into any lower minimum that it reaches with its electrons kept, either over less than 0.2 eV or, if that minimum is no hop away, by a way no higher than its lowest hop. Values are for the settled form unless they say otherwise. H was searched throughout one sphere, of radius 3.5 Å about an O, so its forms lie at different places. At +1 it's a hydroxyl. At −1 it was searched as H⁻ on metal, and separately as a hydroxyl beside two electrons that metals trap within 4.2 Å of the H, and a level takes the lower of those in each method unless it says otherwise. That second search mostly began by drawing two metals together as the O between them made way. It had no learned potential, hops or settling, so how fast its form arises is unknown, and charge 0 wasn't started from it. A hop moves an O or H by over 1.5 Å to another site, or changes what an H is bonded to. It keeps any trapped electrons at every minimum and saddle on its way, and in r²SCAN has a barrier back of at least 0.15 eV. Its barrier is r²SCAN's highest saddle over the start, with no zero-point energy or correction for images. Where it has several, those within 0.1 eV of that one were tested too, and some lower ones, as where its prefactor is large. Its rate adds the waiting time over any of them that lengthens the wait by a quarter or more in some method. An untested one may still be the slowest. A rate is along that one way, and counts no time in any minimum but the start. A hop's end may fall further. A single hop may be undone, so these aren't the activation energies of diffusion. Climbing-image nudged elastic bands (NEBs) ran towards the likeliest neighbouring minima. A saddle was sought at each hump, and any that converged was relaxed down both sides, until saddles, or NEBs with no hump, joined the two ends, or a few rounds had run. The lowest hops found are given, with each sort of end in turn. Rates are from harmonic transition-state theory with quantum modes and no thermal expansion, times Skodje and Truhlar's tunnelling factor for a parabolic barrier. A prefactor is one saddle's rate divided by exp(−barrier/kT), so it includes the zero-point energy, which the barrier leaves out. Every method's rate has r²SCAN's prefactor, in which any other mode within 15 cm⁻¹ of zero counts as 15. The modes are the whole cell's, at the lower cutoff. Structures and charges are r²SCAN's. In, Ga and Zn count as bonded to O within 2.65, 2.35 and 2.5 Å, and to H within 2.45, 2.2 and 2.25. A bond to O is broken or made if it passes that by 0.15 Å on both sides. Coordinates are in Å from the O, the vacant site, the H or the middle of two H.", "film's_making": "The film is modelled by 7 cubic, periodic and stoichiometric cells of 168 atoms, with no surface and no hydrogen of their own. A learned potential cooled each from a melt, at 10 K/ps from 1,900 to 700 K, at no pressure. 1 more of this film's cells was dropped for beginning to crystallise. r²SCAN relaxed the cells to zero pressure, though a cube keeps a shear stress of about 1 GPa, and aged them: it put a vacancy (neutral, and +2) or a proton at each O, or a hydride beside each metal atom, relaxed, undid that and relaxed again, and kept any form that was over 0.04 eV lower with no O–O or metal–metal bond. A wider search can still find lower ones. A sputtered or ALD film isn't made so, and its structure may differ.", "known_errors": "At 34 sites r²SCAN's search was repeated with twice the effort and another seed. Of their 50 lowest barriers, 37 stayed within 0.05 eV. The rest moved by a median of 24%, and three several-fold, mostly as the defect began in another form. At the full cutoff and with opposite finite differences, 12 hops' r²SCAN prefactors moved by 0.08 of a decade (root mean square; 20%), but the harmonic approximation itself wasn't tested. Converged again in cells eight times as large, in r²SCAN at the lower cutoff, 61 barriers moved by 0.10 eV (root mean square; 12% of their mean), and most where the defect rearranges the film widely. Nine more had saddles whose filled level lay over r²SCAN's conduction edge or within 0.3 eV of it, and at least four of those ionised. Even with their electrons kept at the defect, the nine fell by 25% on average (17% in HSE06 at those structures), and two by over 75%. At the same structures, 31 r²SCAN barriers differed in VASP by 0.05 eV (root mean square; 6%). Against the RPA at the same structures, 36 barriers of defects with H were on average 12% lower in r²SCAN, and 7 to 8% in HSE06 and DD-PBE0, while HISS's scattered by 12%. For 24 of bare vacancies, the root mean square difference was 5% in HSE06 and DD-PBE0, 10% in r²SCAN and 14% in HISS. ", "lab_check": "We found no measurement of single hops in a film, or of H⁻'s, so only H⁺'s long-range diffusion was tested. For H⁺ in crystalline In₂O₃, HSE06's diffusivity at 450 °C was 6 times the measured one, within our bar of 30 times, but its activation energy was 44% (0.21 eV) too high, which misses our bar of 25%. In amorphous InGaZnO₄, HSE06's diffusivity (a geometric mean of eight cells) was off from four measured ones by a factor of 12 (from the logarithms' root mean square), within the bar of 30, being about 12 times too low at 100 °C and 19 times too high at 400. Its activation energy was 54% (0.44 eV) over the slope through those four, which misses the bar of 25%, and the other methods' were 46 to 68% over. The search was widened after the first comparison, in which HSE06 had a factor of 14 and 61%. The four are from one study, by way of a later paper's figure, of films rich in H whose ratio we took to be 1:1:1, and don't lie on one line: deuterium's slope up to 200 °C is 0.89 eV, and H's from 300 °C is 1.29. In crystalline ZnO, where we set no bar as measured slopes disagree, HSE06's diffusivity at 300 °C was about 85 times two measured ones, which traps may lower. Models of films' anneals and transistors' drift that were built on like calculations have missed their tests against measurements.", "cell": {"atoms": "In36 Ga12 Zn24 O96", "side_Å": 13.01, "film's_density_g/cm³": 6.19}, "site": "cell 5, site 79, an O that was chosen at random, apart from its cell's others", "charges": [{"charge": "+1", "start": {"hydrogen_is": "a hydroxyl", "hydrogen": [{"nearest_O_Å": 0.973, "next_O_Å": 2.39, "between_those_O_Å": 3.13, "nearest_O's_metals": "Zn at 1.99 Å (4 O), In at 2.16 Å (6 O), Ga at 2.30 Å (5 O)", "Bader_charge_e": 0.61}]}, "search": "15 relaxations at neighbouring places, 29 NEBs and 37 saddles", "hops": [{"hop": "the proton moves to another O", "saddles_on_the_way": 2, "H_moves_Å": [1.17], "film's_change": {"furthest_move": "O by 0.69 Å", "move_over_0.5_Å": "2 O and 1 Zn", "bonds_broken": "2 Zn–O", "bonds_made": "1 In–O and 2 Zn–O"}, "saddle": {"its_unstable_mode_moves_most": "H", "hydrogen": [{"nearest_O_Å": 1.199, "next_O_Å": 1.34, "between_those_O_Å": 2.54, "nearest_O's_metals": "Ga at 1.94 Å (4 O), In at 2.23 Å (5 O), In at 2.32 Å (6 O)", "Bader_charge_e": 0.62}], "atoms_within_3.5_Å_of_the_moving_H_xyz": "H 0.00 0.00 0.00; O -0.98 0.69 -0.02; O 1.04 -0.85 -0.01; Ga -1.30 1.41 1.75; In 0.65 -2.18 -1.61; In -2.48 -0.37 -1.28; O -0.89 -1.06 -2.52; O 0.12 0.93 2.72; O 2.57 1.39 0.26; Zn 1.88 -1.81 1.53; Ga 2.98 -0.24 -0.68; In -1.37 2.73 -1.05; In 2.04 1.51 2.27; O -3.02 -1.61 0.29; O -1.12 -1.89 2.66", "imaginary_wavenumber_cm⁻¹": 1088}, "end": {"hydrogen_is": "a hydroxyl", "hydrogen": [{"nearest_O_Å": 0.994, "next_O_Å": 2.0, "between_those_O_Å": 2.99, "nearest_O's_metals": "Ga at 1.98 Å (4 O), In at 2.26 Å (6 O), In at 2.27 Å (6 O)", "Bader_charge_e": 0.63}]}, "end_over_the_start_eV": {"r²SCAN": 0.53, "HSE06": 0.52, "DD-PBE0": 0.53, "HISS": 0.6}, "barrier_eV": {"r²SCAN": 0.73, "HSE06": 0.78, "DD-PBE0": 0.79, "HISS": 0.96}, "barrier's_range_across_methods": {"eV": 0.24, "percent_of_their_mean": 29}, "zero-point_change_eV": -0.15, "rates": {"100 °C": {"prefactor_THz": 210.0, "log10_of_the_rate_per_second": {"r²SCAN": 4.5, "HSE06": 3.9, "DD-PBE0": 3.6, "HISS": 1.3}, "range_in_decades": 3.2, "H's_rate_over_D's": 3.5}, "250 °C": {"prefactor_THz": 56.0, "log10_of_the_rate_per_second": {"r²SCAN": 6.8, "HSE06": 6.3, "DD-PBE0": 6.1, "HISS": 4.5}, "range_in_decades": 2.3, "H's_rate_over_D's": 2.6}, "400 °C": {"prefactor_THz": 28.0, "log10_of_the_rate_per_second": {"r²SCAN": 8.0, "HSE06": 7.6, "DD-PBE0": 7.5, "HISS": 6.2}, "range_in_decades": 1.8, "H's_rate_over_D's": 2.2}}}, {"hop": "the proton moves to another O", "saddles_on_the_way": 3, "H_moves_Å": [2.17], "film's_change": {"furthest_move": "Zn by 0.72 Å", "move_over_0.5_Å": "1 Zn and 2 O", "bonds_broken": "3 Zn–O", "bonds_made": "1 In–O and 3 Zn–O"}, "saddle": {"its_unstable_mode_moves_most": "H", "hydrogen": [{"nearest_O_Å": 1.168, "next_O_Å": 1.31, "between_those_O_Å": 2.45, "nearest_O's_metals": "Ga at 1.86 Å (4 O), Zn at 2.17 Å (5 O), In at 2.19 Å (5 O)", "Bader_charge_e": 0.61}], "atoms_within_3.5_Å_of_the_moving_H_xyz": "H 0.00 0.00 0.00; O 0.40 1.09 0.11; O -0.59 -1.14 0.30; Zn 1.06 0.00 1.86; Ga -1.05 2.06 -0.54; In -2.23 -0.31 1.38; O -0.68 0.26 2.80; Zn -1.28 -2.33 -1.17; O 1.86 -0.47 -2.20; Zn 2.56 -1.29 -0.60; O 2.86 0.08 0.79; O -2.49 1.56 0.44; O -1.18 1.59 -2.30; In 2.39 2.00 0.02; Zn -0.36 -2.77 1.68; O -2.57 -1.11 -1.97; O 1.28 -1.96 2.60", "imaginary_wavenumber_cm⁻¹": 872}, "end": {"hydrogen_is": "a hydroxyl", "hydrogen": [{"nearest_O_Å": 0.977, "next_O_Å": 2.05, "between_those_O_Å": 2.87, "nearest_O's_metals": "Zn at 2.10 Å (5 O), In at 2.15 Å (6 O), Zn at 2.15 Å (5 O)", "Bader_charge_e": 0.6}]}, "end_over_the_start_eV": {"r²SCAN": 0.28, "HSE06": 0.19, "DD-PBE0": 0.19, "HISS": 0.14}, "barrier_eV": {"r²SCAN": 0.74, "HSE06": 0.68, "DD-PBE0": 0.69, "HISS": 0.7}, "barrier's_range_across_methods": {"eV": 0.06, "percent_of_their_mean": 9}, "zero-point_change_eV": -0.09, "rates": {"100 °C": {"prefactor_THz": 21.0, "log10_of_the_rate_per_second": {"r²SCAN": 3.3, "HSE06": 4.1, "DD-PBE0": 4.0, "HISS": 3.9}, "range_in_decades": 0.9, "H's_rate_over_D's": 4.5}, "250 °C": {"prefactor_THz": 6.6, "log10_of_the_rate_per_second": {"r²SCAN": 5.6, "HSE06": 6.3, "DD-PBE0": 6.2, "HISS": 6.1}, "range_in_decades": 0.6, "H's_rate_over_D's": 2.9}, "400 °C": {"prefactor_THz": 3.6, "log10_of_the_rate_per_second": {"r²SCAN": 7.0, "HSE06": 7.5, "DD-PBE0": 7.4, "HISS": 7.3}, "range_in_decades": 0.5, "H's_rate_over_D's": 2.3}}}, {"hop": "the proton moves to another O", "saddles_on_the_way": 2, "H_moves_Å": [1.58], "film's_change": {"furthest_move": "Zn by 0.66 Å", "move_over_0.5_Å": "1 Zn and 4 O", "bonds_broken": "1 Ga–O and 3 Zn–O", "bonds_made": "1 In–O and 1 Zn–O"}, "saddle": {"its_unstable_mode_moves_most": "H", "hydrogen": [{"nearest_O_Å": 1.194, "next_O_Å": 1.25, "between_those_O_Å": 2.33, "nearest_O's_metals": "Zn at 2.02 Å (4 O), Ga at 2.08 Å (5 O), In at 2.14 Å (5 O)", "Bader_charge_e": 0.62}], "atoms_within_3.5_Å_of_the_moving_H_xyz": "H 0.00 0.00 0.00; O 0.73 0.95 0.05; O -0.04 -1.24 -0.14; Ga 1.79 -0.61 -0.85; In 0.61 1.32 2.15; Zn 0.70 -2.10 1.46; Zn 0.57 2.49 -1.26; O -1.31 0.67 2.44; O -2.86 0.79 -0.22; O 1.09 -0.69 2.71; In -0.76 -2.37 -1.74; O 1.50 -1.47 -2.46; O 2.51 -2.10 0.29; Ga -2.76 1.28 1.57; O 3.19 0.63 -1.12; O 0.96 1.69 -2.91", "imaginary_wavenumber_cm⁻¹": 1005}, "end": {"hydrogen_is": "a hydroxyl", "hydrogen": [{"nearest_O_Å": 0.988, "next_O_Å": 1.71, "between_those_O_Å": 2.62, "nearest_O's_metals": "Zn at 1.98 Å (4 O), In at 2.14 Å (5 O)", "Bader_charge_e": 0.62}]}, "end_over_the_start_eV": {"r²SCAN": 0.6, "HSE06": 0.45, "DD-PBE0": 0.44, "HISS": 0.32}, "barrier_eV": {"r²SCAN": 0.84, "HSE06": 0.73, "DD-PBE0": 0.73, "HISS": 0.71}, "barrier's_range_across_methods": {"eV": 0.12, "percent_of_their_mean": 16}, "zero-point_change_eV": -0.09, "rates": {"100 °C": {"prefactor_THz": 170.0, "log10_of_the_rate_per_second": {"r²SCAN": 2.9, "HSE06": 4.4, "DD-PBE0": 4.3, "HISS": 4.6}, "range_in_decades": 1.7, "H's_rate_over_D's": 4.7}, "250 °C": {"prefactor_THz": 54.0, "log10_of_the_rate_per_second": {"r²SCAN": 5.7, "HSE06": 6.7, "DD-PBE0": 6.7, "HISS": 6.8}, "range_in_decades": 1.2, "H's_rate_over_D's": 3.0}, "400 °C": {"prefactor_THz": 30.0, "log10_of_the_rate_per_second": {"r²SCAN": 7.2, "HSE06": 8.0, "DD-PBE0": 8.0, "HISS": 8.1}, "range_in_decades": 0.9, "H's_rate_over_D's": 2.4}}}], "notes": ["At the start, relaxing in HSE06 led to another structure, with a move of 0.6 Å, so that has no value."]}, {"charge": "−1", "start": {"hydrogen_is": "H on metal", "hydrogen": [{"nearest_O_Å": 2.54, "its_metals": "Zn at 1.63 Å (3 O), In at 2.10 Å (5 O)", "Bader_charge_e": -0.44}]}, "search": "22 relaxations at neighbouring places, 16 NEBs and 19 saddles", "ionising": "It can give electrons to the conduction band, as it becomes a hydroxyl. In r²SCAN the lowest such way found has its top 1.24 eV over the start. That is only an upper bound, and has no rate, since the band lies well over its true edge at this k-point.", "hops": [{"hop": "H moves among the metals", "saddles_on_the_way": 3, "H_moves_Å": [2.91], "film's_change": {"furthest_move": "O by 1.28 Å", "move_over_0.5_Å": "6 O and 1 Ga", "bonds_broken": "3 In–O, 2 Ga–O and 2 Zn–O", "bonds_made": "2 In–O, 1 Ga–O and 3 Zn–O"}, "saddle": {"its_unstable_mode_moves_most": "H", "hydrogen": [{"nearest_O_Å": 2.214, "its_metals": "Zn at 1.69 Å (4 O), In at 1.87 Å (5 O), In at 2.14 Å (6 O)", "Bader_charge_e": -0.47}], "atoms_within_3.5_Å_of_the_moving_H_xyz": "H 0.00 0.00 0.00; Zn -0.32 0.31 -1.62; In 0.90 1.16 1.16; In -0.57 -1.86 0.88; O -0.86 -1.64 -1.21; O 0.64 2.23 -0.75; O 1.23 -0.78 2.06; O -1.95 -0.43 1.68; Zn -2.42 1.47 0.50; O -1.00 1.95 1.94; O 2.86 1.09 0.16; O 1.34 0.18 -2.79; Zn 2.81 0.10 -1.50; O 1.15 -3.19 0.73", "imaginary_wavenumber_cm⁻¹": 116}, "end": {"hydrogen_is": "H on metal", "hydrogen": [{"nearest_O_Å": 2.363, "its_metals": "In at 1.97 Å (5 O), In at 2.01 Å (6 O), Zn at 2.16 Å (4 O)", "Bader_charge_e": -0.48}]}, "end_over_the_start_eV": {"r²SCAN": 0.12, "HSE06": -0.1, "DD-PBE0": -0.12, "HISS": -0.33, "HSE06, relaxed": -0.09}, "barrier_eV": {"r²SCAN": 0.53, "HSE06": 0.44, "DD-PBE0": 0.43, "HISS": 0.35, "HSE06, relaxed": 0.45}, "barrier's_range_across_methods": {"eV": 0.18, "percent_of_their_mean": 41}, "zero-point_change_eV": 0.02, "other_saddles_that_slow_it": [{"over_r²SCAN's_highest_eV": {"r²SCAN": -0.06, "HSE06": -0.03, "DD-PBE0": -0.03, "HISS": -0.02}, "imaginary_wavenumber_cm⁻¹": 71, "zero-point_change_eV": 0.03, "prefactor_THz": {"100 °C": 5.6, "250 °C": 6.9, "400 °C": 7.5}}, {"over_r²SCAN's_highest_eV": {"r²SCAN": -0.22, "HSE06": -0.17, "DD-PBE0": -0.17, "HISS": -0.18}, "imaginary_wavenumber_cm⁻¹": 55, "zero-point_change_eV": 0.03, "prefactor_THz": {"100 °C": 0.91, "250 °C": 1.1, "400 °C": 1.2}}], "rates": {"100 °C": {"prefactor_THz": 6.3, "log10_of_the_rate_per_second": {"r²SCAN": 5.5, "HSE06": 6.7, "DD-PBE0": 6.8, "HISS": 7.8, "HSE06, relaxed": 6.6}, "range_in_decades": 2.3, "H's_rate_over_D's": 1.0}, "250 °C": {"prefactor_THz": 8.0, "log10_of_the_rate_per_second": {"r²SCAN": 7.6, "HSE06": 8.4, "DD-PBE0": 8.5, "HISS": 9.2, "HSE06, relaxed": 8.3}, "range_in_decades": 1.6, "H's_rate_over_D's": 1.0}, "400 °C": {"prefactor_THz": 9.0, "log10_of_the_rate_per_second": {"r²SCAN": 8.8, "HSE06": 9.3, "DD-PBE0": 9.4, "HISS": 10.0, "HSE06, relaxed": 9.3}, "range_in_decades": 1.2, "H's_rate_over_D's": 1.0}}, "notes": ["Its rates, and H's over D's (in r²SCAN), count the other saddles given too, while the barrier and the prefactor beside them are those of r²SCAN's highest alone. A height over it is from single points at both saddles, as the search left them, with spin tested only at a narrow gap. Relaxed HSE06 takes HSE06's."]}, {"hop": "H moves among the metals", "saddles_on_the_way": 2, "H_moves_Å": [3.1], "film's_change": {"furthest_move": "O by 1.31 Å", "move_over_0.5_Å": "9 O and 1 Ga", "bonds_broken": "4 In–O, 2 Ga–O and 1 Zn–O", "bonds_made": "2 In–O, 1 Ga–O and 3 Zn–O"}, "saddle": {"its_unstable_mode_moves_most": "H", "hydrogen": [{"nearest_O_Å": 2.308, "its_metals": "In at 1.75 Å (4 O), Zn at 2.05 Å (4 O)", "Bader_charge_e": -0.36}], "atoms_within_3.5_Å_of_the_moving_H_xyz": "H 0.00 0.00 0.00; In 0.67 -1.14 -1.14; Zn -1.79 0.59 -0.78; O -1.37 1.67 0.81; Zn -1.25 0.10 2.04; O 2.37 -0.36 0.24; O -2.24 -1.05 0.37; Zn 2.03 1.51 -0.33; O -0.91 -0.09 -2.43; O -0.23 -1.60 2.40; O 0.58 0.96 2.77; In 1.91 -0.62 2.28; O 1.20 2.37 -1.86; Zn 0.13 2.78 1.74; O 1.79 -0.42 -2.88", "imaginary_wavenumber_cm⁻¹": 117}, "end": {"hydrogen_is": "H on metal", "hydrogen": [{"nearest_O_Å": 2.365, "its_metals": "In at 1.75 Å (4 O), In at 2.24 Å (5 O)", "Bader_charge_e": -0.39}]}, "end_over_the_start_eV": {"r²SCAN": 0.57, "HSE06": 0.44, "DD-PBE0": 0.42, "HISS": 0.28, "HSE06, relaxed": 0.44}, "barrier_eV": {"r²SCAN": 0.85, "HSE06": 0.71, "DD-PBE0": 0.71, "HISS": 0.6, "HSE06, relaxed": 0.73}, "barrier's_range_across_methods": {"eV": 0.25, "percent_of_their_mean": 34}, "zero-point_change_eV": 0.01, "rates": {"100 °C": {"prefactor_THz": 11.0, "log10_of_the_rate_per_second": {"r²SCAN": 1.6, "HSE06": 3.4, "DD-PBE0": 3.5, "HISS": 5.0, "HSE06, relaxed": 3.2}, "range_in_decades": 3.3, "H's_rate_over_D's": 1.0}, "250 °C": {"prefactor_THz": 13.0, "log10_of_the_rate_per_second": {"r²SCAN": 5.0, "HSE06": 6.2, "DD-PBE0": 6.3, "HISS": 7.4, "HSE06, relaxed": 6.1}, "range_in_decades": 2.4, "H's_rate_over_D's": 1.1}, "400 °C": {"prefactor_THz": 15.0, "log10_of_the_rate_per_second": {"r²SCAN": 6.8, "HSE06": 7.8, "DD-PBE0": 7.9, "HISS": 8.7, "HSE06, relaxed": 7.7}, "range_in_decades": 1.8, "H's_rate_over_D's": 1.1}}}]}], "note_on_the_runs": "A run of rough relaxations has up to four, with the time of all and the steps of the longest.", "run_times": ["rough r²SCAN relaxations of a search, in our DFT code, 10 runs (169 atoms): 146 to 673 s each on 8 vCPUs (AMD EPYC).", "rough r²SCAN bands, with their saddles and descents, in our DFT code, 45 runs (169 atoms): 130 to 1,975 s each on 8 vCPUs (AMD EPYC).", "r²SCAN saddle search and single point, in our DFT code, 6 runs (169 atoms): 173 to 633 s each on 8 vCPUs (AMD EPYC).", "single points in HSE06, DD-PBE0, HISS, with the search for lower states, in our DFT code, 10 runs (169 atoms): 40 to 98 s each on one H200.", "HSE06 saddle search and single point, in our DFT code, 5 runs (169 atoms): 28 to 40 s each on one H200.", "r²SCAN relaxation and single point, in our DFT code, 5 runs (169 atoms): 229 to 325 s each on 8 vCPUs (AMD EPYC).", "HSE06 relaxation and single point, in our DFT code, 5 runs (169 atoms): 22 to 31 s each on one H200.", "the whole cell's rough r²SCAN force constants, by finite differences, in our DFT code, 7 runs (169 atoms): 167 to 210 s each on one H200.", "the whole cell's rough r²SCAN force constants, by finite differences, in our DFT code, 2 runs (169 atoms): 170 to 198 s each on one H100.", "single points in r²SCAN, HSE06, DD-PBE0, HISS, with the search for lower states, in our DFT code, 3 runs (169 atoms): 46 to 74 s each on one H100."]}